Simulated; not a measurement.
{"formula": "Pb(OH)Cl", "space_group": "C2/m", "property": "band gap under pressure", "method": {"name": "r²SCAN+rVV10, from cells of slightly less and more volume with the shape and atoms relaxed, at 0 K", "program": "dft", "known_error": "In our tests of r²SCAN on nine mostly stiff crystals without moments, the gap's dE/d ln V was on average 1.0 eV from the measured one and its dE/dP 7 meV per GPa, though a soft crystal's error per GPa can be many times that."}, "notes": ["Its molecules, chains or layers are only weakly bound to one another, so the modulus, and any slope per GPa, is rough.", "The slopes leave out spin–orbit coupling, which can change them.", "The remaining notes are on the crystal's structure and ground state.", "The gap in r²SCAN+rVV10 is typically 20 to 30% too narrow, by our tests.", "With spin–orbit coupling a gap in r²SCAN+rVV10 is usually too narrow, so it needn't be nearer the real one than the gap without."], "values": {"gap_slope_with_pressure_meV_per_GPa": -32.7, "gap_slope_with_log_volume_eV": 1.21, "least_direct_gap_slope_with_log_volume_eV": 1.2, "hydrostatic_bulk_modulus_GPa": 36.8}, "structure": {"cell": {"a": 10.811, "b": 3.996, "c": 7.202, "beta": 117.46}, "sites": [["Pb", "4i", 0.1716, 0, 0.2379], ["O", "4i", 0.2002, 0, 0.5875], ["H", "4i", 0.1177, 0, 0.6078], ["Cl", "4i", 0.4334, 0, 0.1928]], "relaxed_in": "r²SCAN+rVV10", "starting_structure": "a measured one from the Crystallography Open Database"}, "ground_state": {"method": "r²SCAN+rVV10", "program": "dft", "energy_above_hull_meV_per_atom": 0, "band_gap_eV": 3.25, "band_gap_with_spin_orbit_eV": 2.96, "magnetic_order": "none"}, "notes_on_the_results": {"notes": ["With 2% less and more volume (steps of 0.02 in ln V), and the shape and atoms relaxed, the pressure changes by +0.78 and −0.70 GPa, which is a bulk modulus of 36.8 GPa. Each 1% of volume changes a by 0.21%, b by 0.26% and c by 0.38%, and the angles too.", "The r²SCAN+rVV10 gap changes by −24 meV when squeezed and by +24 meV when stretched, so dE/d ln V is 1.21 eV and dE/dP is −32.7 meV per GPa.", "The gap stays direct, so the least direct gap has nearly the same slope."]}, "run_times": {"this_property": ["r²SCAN+rVV10 relaxation in a fixed cell, 7 runs (8 atoms, 288 k-points): from 8 s (1 step) to 18 s (5 steps) on 16 vCPUs (AMD EPYC), summing to 90 s.", "r²SCAN+rVV10 single point with band energies, 3 runs (8 atoms, 72 k-points, bands at 66 k-points): 8 s each on 4 vCPUs (AMD EPYC), summing to 24 s.", "Together these used 26 vCPU-minutes."]}}